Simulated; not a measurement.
{"material": "amorphous SiO₂/largely crystalline HfO₂ with an oxide layer of 75% Ti and 25% Sn", "family": "dipole layers between amorphous silica and largely crystalline hafnia", "design": {"dopant": "Sn", "codopant": "Ti", "share": 75}, "added_cations_1e14_per_cm2": {"Sn": 1.81, "Ti": 5.44}, "method": "Learned potentials made this structure. NEP89 quenched the two films, and PET-MAD relaxed them, and then, with every mass set to 25 u, melted the middle of the stack at 5000 K, held it at 3200 K for 4.5 ps, cooled it to 1400 K in 9 ps and then to 100 K, and relaxed it. r²SCAN at 500 eV (PAW, Γ point, dipole correction) then relaxed it for up to 12 steps, towards 0.12 eV/Å. Atoms tagged 0 stayed where the potentials put them, and those tagged 2 moved as one body. The undoped stacks' and crystalline oxides' values were calculated beforehand in the DFT code, with the same PAW files. A threshold shift is the vacuum step of a blank, which is the same stack with a layer of HfO₂, less this stack's.", "check_against_measurements": "This method missed its check: for six elements, differences between mean shifts were 0.32 V off, where 0.25 was allowed and predicting no change gives 0.44. That supports a large change's direction, and not its size. The other quantities are unchecked. No measured shift was compared for Sn. Measured with Ti alone, in other stacks: about +0.25 V for 1 nm of its oxide (Maeng et al., Applied Physics Letters 96, 082905, 2010).", "limits": "There is no silicon channel, gate metal or fixed charge, and the layer was put at the interface by hand. The potentials have no explicit long-range electrostatics. PET-MAD's energies favour large dipoles more than r²SCAN's do, so it probably exaggerates differences between layers. The slab's free faces can set its gap. The melt's height is fixed by an assumed volume for each oxide, which the added thickness mostly repeats.", "note": "This is one small glass. Its step scatters from glass to glass by 0.6 to 1.2 V, depending on the layer, so only the mean of many is a prediction. A state's shares are as the DFT code divides it among the atoms, and another division would give other shares.", "zero_of_the_shifts": "The blank only adds HfO₂ to HfO₂, which should shift nothing, yet its vacuum step lies 0.26 ± 0.05 V from that of the stack with no layer, for an unknown cause. So the zero of these shifts is unsure by about that much, and those from the blank were mostly more negative than the measured ones. This layer's mean shift is negative from the blank and positive from the stack with no layer, so the calculation doesn't show which way it moves a threshold.", "threshold_shift_of_all_cells_V": {"mean": -0.15, "standard_error": 0.065, "cells": 123, "mean_from_the_stack_with_no_layer": 0.126}, "r2SCAN": {"vacuum_step_hafnia_less_silica_eV": -1.7, "slab_gap_eV": 3.017, "highest_filled_state_shares": {"Si": 0.01, "O": 0.91, "Hf": 0.03, "Ti": 0.05, "Sn": 0.0}, "lowest_empty_state_shares": {"Si": 0.0, "O": 0.22, "Hf": 0.03, "Ti": 0.71, "Sn": 0.03}, "threshold_shift_V": 0.084, "largest_force_left_eV_per_angstrom": 0.115, "dopants": {"Sn": {"effective_coordination_number": 5.04, "oxygen_bond_angstrom": 2.029, "share_of_its_oxygens_on_Si": 0.27, "share_of_its_oxygens_on_Hf": 0.55}, "Ti": {"effective_coordination_number": 4.6, "oxygen_bond_angstrom": 1.888, "share_of_its_oxygens_on_Si": 0.25, "share_of_its_oxygens_on_Hf": 0.64}}, "Si_O_Si_bridges": 43, "oxygens_on_one_Si": 10, "O_O_bonds": 0}, "structure_from_the_learned_potentials": {"cell_angstrom": [10.5, 10.5, 29.0], "elements": "Si O Si O O O O O O Si O O O O Si Si O Si O Si O O O O Si O Si Si O O Si O O Si Si Si O O O Si O Si O O O Si Si Si Si O O O O O O O O O O O Si Si O O Si O O Si O O O O Hf O O O O O O O O O O O Hf Hf Hf O Hf O O O O O Hf Hf O O Hf O Hf O O O Hf O O O O Hf Hf O O Hf O O O O Hf Hf O O Hf Hf O O Hf O O Hf O O O Hf Hf O O O Hf O Hf O Hf O Ti O O O Ti Ti Sn O O O Ti Ti O Sn O O O O O O O O O Ti", "tags": "111010101100101011100001100001100000100110101101111001101110001000011100111121222112111212221112212122221211222122212111211211122111122112212222111111111111111111111111", "positions_angstrom": [[6.292, 9.764, 10.8], [0.23, 0.556, 10.271], [2.368, 9.952, 13.958], [9.895, 1.526, 6.203], [5.748, 2.637, 12.557], [2.95, 8.216, 5.481], [2.065, 8.594, 14.772], [3.954, 6.67, 8.906], [7.944, 4.784, 12.935], [0.143, 0.336, 11.889], [7.539, 0.433, 5.434], [5.524, 9.154, 5.406], [7.757, 8.503, 19.907], [8.316, 4.594, 7.846], [9.979, 8.088, 11.346], [4.426, 3.384, 8.729], [2.439, 0.637, 18.202], [7.258, 4.214, 9.096], [1.506, 2.695, 10.563], [0.412, 2.685, 6.746], [1.203, 8.597, 7.392], [1.874, 0.763, 8.37], [1.94, 2.366, 6.33], [7.707, 5.273, 10.251], [8.66, 5.304, 11.584], [10.326, 4.081, 6.181], [7.068, 9.426, 5.876], [8.041, 10.284, 8.476], [0.317, 2.795, 8.375], [5.434, 8.674, 9.988], [0.584, 3.231, 11.809], [9.375, 7.399, 7.426], [2.1, 6.208, 6.975], [9.219, 7.242, 5.809], [4.06, 9.236, 6.135], [2.875, 1.327, 7.18], [1.454, 10.311, 12.665], [3.12, 4.274, 8.4], [8.546, 5.795, 5.484], [5.132, 3.42, 13.845], [6.52, 9.223, 12.293], [1.636, 7.568, 6.202], [8.978, 6.9, 11.771], [5.764, 4.244, 8.375], [7.084, 2.857, 10.091], [5.792, 2.318, 10.971], [8.265, 1.59, 6.311], [4.133, 8.254, 9.156], [2.133, 7.213, 10.839], [4.486, 3.008, 10.295], [7.689, 10.008, 10.003], [0.289, 7.352, 5.276], [3.415, 0.221, 6.136], [9.967, 4.335, 11.353], [2.822, 8.523, 10.109], [9.588, 9.929, 8.14], [3.12, 6.429, 11.843], [5.596, 0.723, 10.811], [9.62, 9.55, 11.995], [7.849, 1.303, 7.89], [10.303, 8.498, 8.19], [2.657, 5.803, 8.45], [1.623, 6.165, 9.657], [7.112, 9.356, 7.508], [8.732, 4.411, 6.302], [4.313, 8.902, 7.687], [8.168, 8.371, 5.274], [0.983, 1.692, 9.39], [3.881, 9.852, 13.365], [10.208, 8.116, 9.743], [4.19, 2.051, 7.826], [7.878, 3.098, 5.81], [4.233, 10.112, 18.26], [7.85, 3.408, 19.929], [0.9, 3.414, 19.256], [9.214, 3.294, 17.789], [0.822, 4.371, 23.724], [0.844, 0.948, 20.098], [4.323, 4.372, 23.725], [0.823, 9.62, 23.725], [9.575, 1.962, 21.715], [4.311, 0.815, 19.986], [6.248, 3.465, 15.032], [7.823, 9.619, 23.724], [7.892, 9.961, 18.464], [4.575, 4.61, 18.21], [6.078, 7.42, 19.6], [4.324, 9.62, 23.725], [2.503, 7.298, 19.444], [6.074, 9.937, 21.905], [6.072, 1.964, 21.715], [9.574, 9.937, 21.904], [7.872, 5.998, 20.1], [4.422, 1.0, 16.548], [0.45, 4.545, 17.264], [2.572, 8.47, 23.296], [4.32, 7.18, 23.662], [9.977, 4.913, 15.625], [9.574, 3.22, 23.297], [1.037, 8.663, 19.555], [4.324, 5.805, 22.195], [7.825, 4.371, 23.725], [7.826, 7.178, 23.665], [4.325, 1.93, 23.672], [9.662, 7.328, 19.587], [2.573, 4.689, 21.906], [4.413, 6.177, 16.669], [0.954, 7.648, 11.848], [9.574, 4.684, 21.902], [6.074, 3.22, 23.298], [9.574, 8.469, 23.296], [7.794, 0.812, 20.079], [0.823, 7.178, 23.669], [4.325, 0.558, 22.199], [2.568, 7.216, 21.711], [4.227, 5.99, 19.78], [0.824, 1.929, 23.671], [4.385, 8.577, 19.681], [6.474, 1.587, 16.124], [9.8, 1.548, 16.432], [2.575, 1.967, 21.717], [2.991, 8.526, 17.603], [9.72, 2.362, 19.699], [2.573, 3.222, 23.3], [9.632, 0.849, 18.394], [0.852, 6.193, 20.118], [2.579, 2.22, 19.522], [6.075, 4.688, 21.907], [6.074, 7.213, 21.713], [6.105, 2.118, 19.637], [8.461, 2.46, 15.238], [9.559, 8.805, 18.173], [8.017, 0.368, 16.566], [7.825, 0.555, 22.198], [0.823, 5.807, 22.195], [6.244, 3.35, 17.894], [2.297, 5.83, 14.77], [7.824, 1.928, 23.667], [0.825, 0.557, 22.198], [1.828, 6.153, 17.649], [7.826, 5.804, 22.196], [9.577, 7.213, 21.713], [6.073, 8.47, 23.295], [2.575, 9.941, 21.908], [2.92, 1.997, 15.983], [6.365, 5.872, 18.199], [9.443, 5.762, 18.228], [3.153, 3.318, 17.611], [7.889, 4.733, 18.628], [2.859, 5.242, 13.192], [2.689, 7.237, 16.08], [0.428, 10.367, 16.596], [3.827, 2.823, 14.645], [2.209, 0.737, 14.938], [6.074, 7.051, 16.388], [5.57, 9.525, 13.818], [7.325, 6.003, 15.713], [8.206, 4.421, 14.838], [5.516, 8.167, 15.069], [0.989, 2.701, 16.383], [6.121, 0.637, 18.198], [4.403, 3.33, 19.82], [6.302, 8.492, 17.737], [10.341, 1.87, 12.435], [4.633, 4.86, 13.359], [1.633, 3.941, 12.802], [6.185, 0.529, 14.535], [0.651, 10.116, 18.345]]}, "structure_after_r2SCAN": {"cell_angstrom": [10.5, 10.5, 29.0], "elements": "Si O Si O O O O O O Si O O O O Si Si O Si O Si O O O O Si O Si Si O O Si O O Si Si Si O O O Si O Si O O O Si Si Si Si O O O O O O O O O O O Si Si O O Si O O Si O O O O Hf O O O O O O O O O O O Hf Hf Hf O Hf O O O O O Hf Hf O O Hf O Hf O O O Hf O O O O Hf Hf O O Hf O O O O Hf Hf O O Hf Hf O O Hf O O Hf O O O Hf Hf O O O Hf O Hf O Hf O Ti O O O Ti Ti Sn O O O Ti Ti O Sn O O O O O O O O O Ti", "tags": "111010101100101011100001100001100000100110101101111001101110001000011100111121222112111212221112212122221211222122212111211211122111122112212222111111111111111111111111", "positions_angstrom": [[6.345, 9.748, 10.788], [0.204, 0.625, 10.26], [2.618, 10.196, 13.774], [9.895, 1.526, 6.203], [5.903, 2.786, 12.509], [2.95, 8.216, 5.481], [2.337, 8.835, 14.59], [3.954, 6.67, 8.906], [7.98, 4.852, 12.798], [0.198, 0.431, 11.875], [7.539, 0.433, 5.434], [5.524, 9.154, 5.406], [8.302, 8.884, 19.576], [8.316, 4.594, 7.846], [10.038, 8.164, 11.352], [4.426, 3.384, 8.729], [3.02, 1.041, 17.882], [7.264, 4.24, 9.073], [1.556, 2.73, 10.547], [0.412, 2.685, 6.746], [1.203, 8.597, 7.392], [1.874, 0.763, 8.37], [1.94, 2.366, 6.33], [7.724, 5.335, 10.187], [8.724, 5.387, 11.47], [10.326, 4.081, 6.181], [7.068, 9.426, 5.876], [8.041, 10.284, 8.476], [0.317, 2.795, 8.375], [5.423, 8.729, 9.969], [0.654, 3.319, 11.785], [9.375, 7.399, 7.426], [2.1, 6.208, 6.975], [9.219, 7.242, 5.809], [4.06, 9.236, 6.135], [2.875, 1.327, 7.18], [1.58, 10.474, 12.57], [3.12, 4.274, 8.4], [8.546, 5.795, 5.484], [5.399, 3.755, 13.703], [6.625, 9.084, 12.228], [1.636, 7.568, 6.202], [9.019, 6.973, 11.719], [5.764, 4.244, 8.375], [7.15, 2.886, 10.053], [5.884, 2.349, 10.955], [8.265, 1.59, 6.311], [4.13, 8.256, 9.154], [2.144, 7.193, 10.863], [4.537, 2.968, 10.285], [7.739, 9.977, 10.002], [0.289, 7.352, 5.276], [3.415, 0.221, 6.136], [10.04, 4.414, 11.289], [2.838, 8.503, 10.136], [9.588, 9.929, 8.14], [3.097, 6.387, 11.886], [5.74, 0.741, 10.919], [9.709, 9.624, 12.033], [7.849, 1.303, 7.89], [10.303, 8.498, 8.19], [2.657, 5.803, 8.45], [1.634, 6.157, 9.672], [7.112, 9.356, 7.508], [8.732, 4.411, 6.302], [4.313, 8.902, 7.687], [8.168, 8.371, 5.274], [1.004, 1.722, 9.385], [4.108, 10.109, 13.112], [10.267, 8.159, 9.752], [4.19, 2.051, 7.826], [7.878, 3.098, 5.81], [4.812, 10.48, 17.955], [8.484, 3.8, 19.698], [1.522, 3.834, 18.973], [9.807, 3.724, 17.521], [1.41, 4.781, 23.443], [1.43, 1.353, 19.801], [4.912, 4.782, 23.443], [1.411, 10.03, 23.444], [10.163, 2.372, 21.434], [4.92, 1.204, 19.674], [6.499, 3.705, 14.913], [8.412, 10.029, 23.443], [8.451, 10.363, 18.183], [5.158, 4.957, 18.006], [6.605, 7.842, 19.342], [4.913, 10.03, 23.444], [3.064, 7.698, 19.154], [6.662, 10.347, 21.624], [6.66, 2.374, 21.434], [10.163, 10.347, 21.623], [8.451, 6.392, 19.822], [4.926, 1.324, 16.189], [0.951, 5.041, 16.813], [3.161, 8.88, 23.014], [4.908, 7.59, 23.381], [10.253, 5.279, 15.297], [10.163, 3.63, 23.016], [1.625, 9.077, 19.296], [4.912, 6.215, 21.913], [8.414, 4.781, 23.444], [8.414, 7.588, 23.384], [4.913, 2.34, 23.391], [10.251, 7.714, 19.297], [3.162, 5.099, 21.625], [4.864, 6.396, 16.497], [0.991, 7.697, 11.868], [10.163, 5.094, 21.621], [6.662, 3.63, 23.017], [10.163, 8.879, 23.015], [8.304, 1.169, 19.806], [1.412, 7.588, 23.388], [4.913, 0.968, 21.918], [3.156, 7.626, 21.43], [4.812, 6.399, 19.534], [1.413, 2.339, 23.39], [4.944, 9.0, 19.44], [6.985, 1.751, 15.751], [10.276, 1.971, 16.199], [3.164, 2.377, 21.436], [3.596, 8.88, 17.336], [10.367, 2.829, 19.424], [3.162, 3.632, 23.018], [10.149, 1.291, 18.153], [1.417, 6.598, 19.849], [3.185, 2.622, 19.232], [6.663, 5.098, 21.626], [6.663, 7.623, 21.432], [6.7, 2.507, 19.367], [8.788, 2.821, 15.085], [10.145, 9.239, 17.938], [8.621, 0.646, 16.256], [8.413, 0.965, 21.916], [1.412, 6.217, 21.914], [6.88, 3.848, 17.746], [2.553, 5.96, 14.834], [8.412, 2.338, 23.386], [1.414, 0.967, 21.917], [2.284, 6.634, 17.396], [8.414, 6.214, 21.914], [10.165, 7.623, 21.432], [6.662, 8.88, 23.014], [3.163, 10.351, 21.627], [3.322, 2.272, 15.804], [6.925, 6.343, 17.906], [9.993, 6.183, 17.921], [3.778, 3.623, 17.39], [8.458, 5.118, 18.395], [3.042, 5.206, 13.255], [3.27, 7.585, 15.801], [0.953, 10.827, 16.38], [3.979, 3.293, 14.412], [2.638, 1.02, 14.713], [6.441, 7.396, 16.215], [5.722, 9.64, 13.686], [7.633, 6.474, 15.317], [8.449, 4.752, 14.666], [5.337, 8.366, 14.996], [1.497, 3.119, 16.12], [6.699, 1.084, 17.839], [4.986, 3.718, 19.622], [6.732, 8.937, 17.428], [10.402, 1.964, 12.438], [4.926, 5.19, 13.191], [1.681, 4.028, 12.806], [6.677, 0.524, 14.303], [1.19, 10.541, 18.116]]}, "run_times": ["melt and quench of 2 cells with the learned potential PET-MAD, 64 runs (168 atoms): 2,200 to 5,316 s each on 4 vCPUs (AMD EPYC, Intel Xeon).", "r²SCAN relaxation, 128 runs (168 atoms): 105 to 1,274 s each on 16 vCPUs (AMD EPYC, Intel Xeon).", "HSE06 single point, 4 runs (168 atoms): 670 to 1,073 s each on 16 vCPUs (AMD EPYC, Intel Xeon)."]}